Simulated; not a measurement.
{"formula": "KNa2AsS4", "space_group": "I-42m", "property": "refractive index and optical absorption", "method": {"name": "r²SCAN+rVV10 by independent particles, moved to HSE06's gap, without excitons, local fields, phonons or spin–orbit coupling", "program": "dft", "known_error": "In our tests on 54 crystals with direct gaps over 1.2 eV, it missed the refractive index measured below the gap by 3% on average, while Abbe numbers were about a quarter too high, and absorption near the edge was often only half the measured."}, "notes": ["The onsets share the error of HSE06's gap. In our tests on 150 semiconductors to which it gave 1 to 4 eV, HSE06 missed the measured gap by 0.3 eV on average, and was up to about 1 eV too narrow in ionic ones.", "Coordinates of k are in the reciprocal axes of the conventional cell.", "The remaining notes are on the crystal's structure and ground state.", "The gap in r²SCAN+rVV10 is typically 20 to 30% too narrow, by our tests."], "values": {"refractive_index_at_long_wavelengths": 1.98, "electronic_permittivity": 3.9, "refractive_index_at_589_nm": 2.05, "refractive_index_at_589_nm_by_polarisation": {"across c": 2.06, "along c": 2.02}, "birefringence_at_long_wavelengths": 0.032, "birefringence_at_589_nm": 0.036, "abbe_number": 19, "onset_of_direct_absorption_at_1_per_μm_eV": 3.84, "onset_above_band_gap_eV": 0.72, "onset_of_direct_absorption_at_10_per_μm_eV": 4.33, "direct_absorption_at_589_nm_per_μm": 0, "efficiency_of_an_ideal_solar_cell_0.5_μm_thick_by_direct_absorption_percent": 0.6}, "structure": {"cell": {"a": 7.106, "c": 8.031}, "sites": [["K", "2a", 0, 0, 0], ["Na", "4d", 0, 0.5, 0.25], ["As", "2b", 0, 0, 0.5], ["S", "8i", 0.1798, 0.1798, 0.3496]], "relaxed_in": "r²SCAN+rVV10", "starting_structure": "a calculated one from the Alexandria database"}, "ground_state": {"method": "r²SCAN+rVV10", "program": "dft", "energy_above_hull_meV_per_atom": 9, "magnetic_order": "none"}, "notes_on_the_results": {"notes": ["Every transition is moved up by 0.83 eV, which makes the least direct gap 3.12 eV, as in HSE06. That is also its band gap.", "The transition across r²SCAN+rVV10's least direct gap, at the zone-boundary point k = (0, 0, 1), is forbidden or nearly so: its Kane energy 2|p|²/m is under 0.01 eV. The first transition at that point whose mean Kane energy is 1 eV or more lies 2.49 eV higher.", "Direct absorption that is under 1 per μm, but can still matter in a thick piece, begins at the least direct gap of 3.12 eV.", "The polarisations' onsets lie close together: their spread, from where one reaches 1 per μm to where all do, is 0.07 eV.", "Up to 10 eV, the mean ε₂, smoothed by 0.1 eV, has peaks of 3.5 at 4.8 eV, 7.1 at 6.6 eV, 6.5 at 7.5 eV and 6.9 at 9.4 eV.", "Sunlight (AM1.5G) offers 1.3 mA/cm² above the band gap of 3.12 eV, of which a film 500 nm thick on a mirror, with no reflection at its front, absorbs 0.2. With only the radiative loss of a perfect absorber with that gap, a film's efficiency would be 0.6%."]}, "run_times": {"this_property": ["HSE06 single point with band energies (8 atoms, 75 k-points, bands at 4 k-points): 10 s on 16 vCPUs (AMD EPYC).", "r²SCAN+rVV10 single point with independent-particle optics (8 atoms, 5×5×5 k-mesh, 71 bands, k·p interpolation between the k-points): 18 s on 4 vCPUs (AMD EPYC).", "r²SCAN+rVV10 single point with independent-particle optics (8 atoms, 5×5×5 k-mesh, 1 k-point for the optics, 15 empty bands): 11 s on 4 vCPUs (AMD EPYC).", "Together these used 4.6 vCPU-minutes."]}}